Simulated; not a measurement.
{"material": "amorphous Ti₀.₈Al₀.₂O₁.₃₈N₀.₃₅ on GaN", "family": "amorphous insulators on GaN and silicon carbide", "design": {"channel": "GaN", "host": "Ti", "guest": "Al", "share": 0.2, "nitrogen": 0.2}, "what": "one periodic stack of amorphous Ti₀.₈Al₀.₂O₁.₃₈N₀.₃₅ and GaN(0001), with two interfaces", "formula": "Al9Ga120Ti36H18N137O69", "method": "Quenched from the melt with the learned potential PET-MAD, and partly relaxed in r²SCAN with the channel's inner planes held. The barriers use this stack's line-up, HSE06 edges for the channel, and dielectric-dependent PBE0 edges for the vibrating glass. The channel is two mirrored halves, whose backs are capped with hydrogen and face each other across a gap.", "check_against_measurements": {"summary": "Barriers for holes were compared with 18 photoemission values from three groups, mostly of simple oxides on GaN. A change of insulator within one group's values was 0.63 eV off, against 1.03 eV for predicting no change, but among the metal oxides alone it was hardly better than predicting no change. Barriers for electrons failed the same check (1.6 eV off, no better than no change), and oxynitrides, the interface's own dipole and the other properties are unchecked.", "properties": {"barrier for holes": {"bar": "missed, with an error in a change of 0.63 eV, where 0.5 was allowed and predicting no change gives 1.03", "least_change_taken_as_resolved": "0.65 eV"}}, "failed": {"barrier for electrons": "an error in a change of 1.63 eV, against a bar of 0.50 and 1.60 for predicting no change"}}, "known_limit": "Against 12 measured cases on GaN and SiC, ten of this method's conduction edges were within about 0.8 eV, as often high as low. MgO's was about 3 eV too low, and that of an oxide of Al and Ti 1.5 eV too high. So a change in the barrier for electrons between insulators was no better than predicting none.", "caveats": ["By our own rule, a cell is partly crystallised if its cations' strongest Bragg peak is over half a perfect crystal's. Glassy ones have 0.15 to 0.4 of it, and some lie between.", "The hybrid's gaps of these glasses can miss those of real films by about 2 eV either way. Silica's is 9.9 eV against a measured 8.9 (Afanas'ev and Stesmans, 2000), and MgO's barriers on GaN are 2.3 eV for holes and 0.1 for electrons, against a measured 1.2 and 2.8 (Supardan and colleagues, 2019)."], "why_null": "On GaN, this method put the conduction edge about 3 eV too low for MgO, and 1.5 eV too high for an oxide of Al and Ti, so it gives no barrier for electrons for insulators like those.", "against_photoemission": "This very pair wasn't compared. In the check's TiO₂ on GaN, the insulator's conduction edge over the channel's valence edge is 0.53 eV above one group's measured value, and the barrier for holes is 0.34 eV above one group's measured value. Nitrogen moves the valence edge, and this design may miss by another amount.", "quench_ps": 13.8, "partly_crystallised": false, "strongest_bragg_peak_of_the_cations": 0.39, "barriers_ev": {"electrons": null, "holes": 0.062}, "r2scan_gap_at_one_k_point_ev": 1.563, "largest_force_left_ev_angstrom": 0.069, "structure_from_learned_potential": {"lattice_angstrom": [[9.567, 5.524, 0.0], [-9.567, 5.524, 0.0], [0.0, 0.0, 45.957]], "sites_fractional": [["Ga", 0.0046, 0.5031, 0.6103], ["Ga", 0.1668, 0.8319, 0.6096], ["Ga", 0.0053, 0.0058, 0.6109], ["Ga", 0.1738, 0.3377, 0.6114], ["Ga", 0.3369, 0.6673, 0.6124], ["Ga", 0.3396, 0.1703, 0.6095], ["Ga", 0.5051, 0.503, 0.6062], ["Ga", 0.6681, 0.8382, 0.6118], ["Ga", 0.4993, 0.9987, 0.6127], ["Ga", 0.6724, 0.3401, 0.6067], ["Ga", 0.8361, 0.6718, 0.6091], ["Ga", 0.838, 0.1706, 0.6102], ["N", 0.172, 0.6684, 0.5967], ["N", 0.3348, 0.9997, 0.5971], ["N", 0.1708, 0.1706, 0.5966], ["N", 0.3357, 0.5032, 0.596], ["N", 0.5011, 0.8349, 0.5973], ["N", 0.5026, 0.3347, 0.5941], ["N", 0.6702, 0.6738, 0.5955], ["N", 0.8365, 0.0025, 0.5973], ["N", 0.6674, 0.1665, 0.5978], ["N", 0.8427, 0.5084, 0.5953], ["N", 0.0047, 0.8396, 0.5962], ["N", 0.0055, 0.336, 0.5969], ["Ga", 0.1678, 0.6668, 0.5542], ["Ga", 0.3338, 0.9998, 0.5543], ["Ga", 0.167, 0.1673, 0.5542], ["Ga", 0.3326, 0.5006, 0.5538], ["Ga", 0.4998, 0.8331, 0.5547], ["Ga", 0.4996, 0.333, 0.5526], ["Ga", 0.6676, 0.6685, 0.5535], ["Ga", 0.8337, 0.9997, 0.5544], ["Ga", 0.6661, 0.1653, 0.5543], ["Ga", 0.8356, 0.502, 0.5533], ["Ga", 0.001, 0.8347, 0.5539], ["Ga", 0.0012, 0.3338, 0.5542], ["N", 0.0, 0.5, 0.5401], ["N", 0.1667, 0.8333, 0.5401], ["N", 0.0, 0.0, 0.5401], ["N", 0.1667, 0.3333, 0.5401], ["N", 0.3333, 0.6667, 0.5401], ["N", 0.3333, 0.1667, 0.5401], ["N", 0.5, 0.5, 0.5401], ["N", 0.6667, 0.8333, 0.5401], ["N", 0.5, 0.0, 0.5401], ["N", 0.6667, 0.3333, 0.5401], ["N", 0.8333, 0.6667, 0.5401], ["N", 0.8333, 0.1667, 0.5401], ["Ga", 0.0, 0.5, 0.4975], ["Ga", 0.1667, 0.8333, 0.4975], ["Ga", 0.0, 0.0, 0.4975], ["Ga", 0.1667, 0.3333, 0.4975], ["Ga", 0.3333, 0.6667, 0.4975], ["Ga", 0.3333, 0.1667, 0.4975], ["Ga", 0.5, 0.5, 0.4975], ["Ga", 0.6667, 0.8333, 0.4975], ["Ga", 0.5, 0.0, 0.4975], ["Ga", 0.6667, 0.3333, 0.4975], ["Ga", 0.8333, 0.6667, 0.4975], ["Ga", 0.8333, 0.1667, 0.4975], ["N", 0.1667, 0.6667, 0.4836], ["N", 0.3333, 1.0, 0.4836], ["N", 0.1667, 0.1667, 0.4836], ["N", 0.3333, 0.5, 0.4836], ["N", 0.5, 0.8333, 0.4836], ["N", 0.5, 0.3333, 0.4836], ["N", 0.6667, 0.6667, 0.4836], ["N", 0.8333, 1.0, 0.4836], ["N", 0.6667, 0.1667, 0.4836], ["N", 0.8333, 0.5, 0.4836], ["N", 0.0, 0.8333, 0.4836], ["N", 1.0, 0.3333, 0.4836], ["Ga", 0.1667, 0.6667, 0.441], ["Ga", 0.3333, 1.0, 0.441], ["Ga", 0.1667, 0.1667, 0.441], ["Ga", 0.3333, 0.5, 0.441], ["Ga", 0.5, 0.8333, 0.441], ["Ga", 0.5, 0.3333, 0.441], ["Ga", 0.6667, 0.6667, 0.441], ["Ga", 0.8333, 1.0, 0.441], ["Ga", 0.6667, 0.1667, 0.441], ["Ga", 0.8333, 0.5, 0.441], ["Ga", 0.0, 0.8333, 0.441], ["Ga", 1.0, 0.3333, 0.441], ["N", 0.0, 0.5, 0.427], ["N", 0.1667, 0.8333, 0.427], ["N", 0.0, 0.0, 0.427], ["N", 0.1667, 0.3333, 0.427], ["N", 0.3333, 0.6667, 0.427], ["N", 0.3333, 0.1667, 0.427], ["N", 0.5, 0.5, 0.427], ["N", 0.6667, 0.8333, 0.427], ["N", 0.5, 0.0, 0.427], ["N", 0.6667, 0.3333, 0.427], ["N", 0.8333, 0.6667, 0.427], ["N", 0.8333, 0.1667, 0.427], ["Ga", 0.0, 0.5, 0.3845], ["Ga", 0.1667, 0.8333, 0.3845], ["Ga", 0.0, 0.0, 0.3845], ["Ga", 0.1667, 0.3333, 0.3845], ["Ga", 0.3333, 0.6667, 0.3845], ["Ga", 0.3333, 0.1667, 0.3845], ["Ga", 0.5, 0.5, 0.3845], ["Ga", 0.6667, 0.8333, 0.3845], ["Ga", 0.5, 0.0, 0.3845], ["Ga", 0.6667, 0.3333, 0.3845], ["Ga", 0.8333, 0.6667, 0.3845], ["Ga", 0.8333, 0.1667, 0.3845], ["N", 0.1667, 0.6667, 0.3705], ["N", 0.3333, 1.0, 0.3705], ["N", 0.1667, 0.1667, 0.3705], ["N", 0.3333, 0.5, 0.3705], ["N", 0.5, 0.8333, 0.3705], ["N", 0.5, 0.3333, 0.3705], ["N", 0.6667, 0.6667, 0.3705], ["N", 0.8333, 1.0, 0.3705], ["N", 0.6667, 0.1667, 0.3705], ["N", 0.8333, 0.5, 0.3705], ["N", 0.0, 0.8333, 0.3705], ["N", 1.0, 0.3333, 0.3705], ["H", 0.3333, 1.0, 0.3483], ["H", 0.1667, 0.1667, 0.3483], ["H", 0.3333, 0.5, 0.3483], ["H", 0.5, 0.8333, 0.3483], ["H", 0.6667, 0.6667, 0.3483], ["H", 0.6667, 0.1667, 0.3483], ["H", 0.8333, 0.5, 0.3483], ["H", 0.0, 0.8333, 0.3483], ["H", 1.0, 0.3333, 0.3483], ["Ga", 0.9963, 0.501, 0.0013], ["Ga", 0.1653, 0.8369, 0.9999], ["Ga", 0.9956, 0.9998, 0.9994], ["Ga", 0.1606, 0.3336, 0.0022], ["Ga", 0.3282, 0.668, 0.0036], ["Ga", 0.3315, 0.1679, 0.9994], ["Ga", 0.4904, 0.4973, 0.9979], ["Ga", 0.6625, 0.8349, 0.9995], ["Ga", 0.4964, 0.9996, 0.9957], ["Ga", 0.6622, 0.3353, 0.9985], ["Ga", 0.8302, 0.669, 0.0004], ["Ga", 0.8261, 0.1675, 0.0014], ["N", 0.1606, 0.6682, 0.0145], ["N", 0.3343, 0.0026, 0.0135], ["N", 0.1638, 0.1667, 0.0132], ["N", 0.3298, 0.4998, 0.0149], ["N", 0.498, 0.8369, 0.0134], ["N", 0.4967, 0.3362, 0.013], ["N", 0.6594, 0.6648, 0.0123], ["N", 0.8278, 0.001, 0.014], ["N", 0.6579, 0.1665, 0.0132], ["N", 0.8285, 0.5014, 0.0137], ["N", 0.9971, 0.8328, 0.0141], ["N", 0.9939, 0.3338, 0.0152], ["Ga", 0.1653, 0.6672, 0.057], ["Ga", 0.3346, 0.0006, 0.0558], ["Ga", 0.1666, 0.166, 0.0562], ["Ga", 0.3338, 0.4997, 0.057], ["Ga", 0.501, 0.8356, 0.0562], ["Ga", 0.4998, 0.3338, 0.0559], ["Ga", 0.6653, 0.6661, 0.0558], ["Ga", 0.8329, 0.0001, 0.0564], ["Ga", 0.6645, 0.1662, 0.0559], ["Ga", 0.8322, 0.4999, 0.0564], ["Ga", 0.0, 0.8332, 0.0564], ["Ga", 0.999, 0.3333, 0.0572], ["N", 0.0, 0.5, 0.0704], ["N", 0.1667, 0.8333, 0.0704], ["N", 0.0, 0.0, 0.0704], ["N", 0.1667, 0.3333, 0.0704], ["N", 0.3333, 0.6667, 0.0704], ["N", 0.3333, 0.1667, 0.0704], ["N", 0.5, 0.5, 0.0704], ["N", 0.6667, 0.8333, 0.0704], ["N", 0.5, 0.0, 0.0704], ["N", 0.6667, 0.3333, 0.0704], ["N", 0.8333, 0.6667, 0.0704], ["N", 0.8333, 0.1667, 0.0704], ["Ga", 0.0, 0.5, 0.113], ["Ga", 0.1667, 0.8333, 0.113], ["Ga", 0.0, 0.0, 0.113], ["Ga", 0.1667, 0.3333, 0.113], ["Ga", 0.3333, 0.6667, 0.113], ["Ga", 0.3333, 0.1667, 0.113], ["Ga", 0.5, 0.5, 0.113], ["Ga", 0.6667, 0.8333, 0.113], ["Ga", 0.5, 0.0, 0.113], ["Ga", 0.6667, 0.3333, 0.113], ["Ga", 0.8333, 0.6667, 0.113], ["Ga", 0.8333, 0.1667, 0.113], ["N", 0.1667, 0.6667, 0.127], ["N", 0.3333, 1.0, 0.127], ["N", 0.1667, 0.1667, 0.127], ["N", 0.3333, 0.5, 0.127], ["N", 0.5, 0.8333, 0.127], ["N", 0.5, 0.3333, 0.127], ["N", 0.6667, 0.6667, 0.127], ["N", 0.8333, 1.0, 0.127], ["N", 0.6667, 0.1667, 0.127], ["N", 0.8333, 0.5, 0.127], ["N", 0.0, 0.8333, 0.127], ["N", 1.0, 0.3333, 0.127], ["Ga", 0.1667, 0.6667, 0.1695], ["Ga", 0.3333, 1.0, 0.1695], ["Ga", 0.1667, 0.1667, 0.1695], ["Ga", 0.3333, 0.5, 0.1695], ["Ga", 0.5, 0.8333, 0.1695], ["Ga", 0.5, 0.3333, 0.1695], ["Ga", 0.6667, 0.6667, 0.1695], ["Ga", 0.8333, 1.0, 0.1695], ["Ga", 0.6667, 0.1667, 0.1695], ["Ga", 0.8333, 0.5, 0.1695], ["Ga", 0.0, 0.8333, 0.1695], ["Ga", 1.0, 0.3333, 0.1695], ["N", 0.0, 0.5, 0.1835], ["N", 0.1667, 0.8333, 0.1835], ["N", 0.0, 0.0, 0.1835], ["N", 0.1667, 0.3333, 0.1835], ["N", 0.3333, 0.6667, 0.1835], ["N", 0.3333, 0.1667, 0.1835], ["N", 0.5, 0.5, 0.1835], ["N", 0.6667, 0.8333, 0.1835], ["N", 0.5, 0.0, 0.1835], ["N", 0.6667, 0.3333, 0.1835], ["N", 0.8333, 0.6667, 0.1835], ["N", 0.8333, 0.1667, 0.1835], ["Ga", 0.0, 0.5, 0.2261], ["Ga", 0.1667, 0.8333, 0.2261], ["Ga", 0.0, 0.0, 0.2261], ["Ga", 0.1667, 0.3333, 0.2261], ["Ga", 0.3333, 0.6667, 0.2261], ["Ga", 0.3333, 0.1667, 0.2261], ["Ga", 0.5, 0.5, 0.2261], ["Ga", 0.6667, 0.8333, 0.2261], ["Ga", 0.5, 0.0, 0.2261], ["Ga", 0.6667, 0.3333, 0.2261], ["Ga", 0.8333, 0.6667, 0.2261], ["Ga", 0.8333, 0.1667, 0.2261], ["N", 0.1667, 0.6667, 0.24], ["N", 0.3333, 1.0, 0.24], ["N", 0.1667, 0.1667, 0.24], ["N", 0.3333, 0.5, 0.24], ["N", 0.5, 0.8333, 0.24], ["N", 0.5, 0.3333, 0.24], ["N", 0.6667, 0.6667, 0.24], ["N", 0.8333, 1.0, 0.24], ["N", 0.6667, 0.1667, 0.24], ["N", 0.8333, 0.5, 0.24], ["N", 0.0, 0.8333, 0.24], ["N", 1.0, 0.3333, 0.24], ["H", 0.3333, 1.0, 0.2622], ["H", 0.1667, 0.1667, 0.2622], ["H", 0.3333, 0.5, 0.2622], ["H", 0.5, 0.8333, 0.2622], ["H", 0.6667, 0.6667, 0.2622], ["H", 0.6667, 0.1667, 0.2622], ["H", 0.8333, 0.5, 0.2622], ["H", 0.0, 0.8333, 0.2622], ["H", 1.0, 0.3333, 0.2622], ["N", 0.3004, 0.4573, 0.8662], ["O", 0.8366, 0.7215, 0.6475], ["Al", 0.3704, 0.5009, 0.668], ["O", 0.6737, 0.9984, 0.9094], ["Ti", 0.8888, 0.8981, 0.8371], ["Ti", 0.6493, 0.1972, 0.9347], ["O", 0.3061, 0.1858, 0.8487], ["O", 0.9638, 0.1986, 0.9136], ["O", 0.5882, 0.2, 0.8086], ["O", 0.8164, 0.3215, 0.698], ["Ti", 0.8966, 0.1607, 0.7364], ["Ti", 0.36, 0.4061, 0.8301], ["N", 0.3882, 0.8878, 0.7741], ["Ti", 0.3028, 0.5241, 0.9421], ["Ti", 0.6308, 0.2065, 0.7214], ["O", 0.8299, 0.3377, 0.9149], ["Ti", 0.8934, 0.4566, 0.8788], ["Ti", 0.9793, 0.3209, 0.9408], ["N", 0.9009, 0.5288, 0.7469], ["Ti", 0.4532, 0.3387, 0.9269], ["O", 0.2606, 0.5545, 0.7579], ["Ti", 0.4766, 0.801, 0.6777], ["Ti", 0.844, 0.642, 0.7264], ["N", 0.2934, 0.2854, 0.9078], ["Ti", 0.1938, 0.837, 0.7858], ["Ti", 0.09, 0.5434, 0.7395], ["O", 0.8378, 0.7053, 0.8549], ["N", 0.3287, 0.6486, 0.6547], ["O", 0.2706, 0.2577, 0.7991], ["Ti", 0.2154, 0.121, 0.8838], ["Ti", 0.2287, 0.1892, 0.6729], ["O", 0.151, 0.4642, 0.915], ["O", 0.9984, 0.3681, 0.8617], ["O", 0.4692, 0.9665, 0.653], ["O", 0.5145, 0.5098, 0.6465], ["O", 0.3682, 0.3978, 0.7513], ["O", 0.1829, 0.6576, 0.8041], ["Ti", 0.8098, 0.6729, 0.7868], ["Al", 0.8287, 0.8321, 0.9456], ["O", 0.1439, 0.3609, 0.9628], ["O", 0.6871, 0.3959, 0.6443], ["O", 0.0048, 0.0325, 0.8076], ["Al", 0.6307, 0.3594, 0.8254], ["O", 0.9782, 0.7177, 0.6982], ["Ti", 0.2016, 0.348, 0.77], ["O", 0.4475, 0.6848, 0.9161], ["O", 0.3063, 0.8166, 0.6925], ["O", 0.3789, 0.364, 0.6926], ["N", 0.5367, 0.4452, 0.8375], ["O", 0.8345, 0.8556, 0.6941], ["N", 0.417, 0.5953, 0.8123], ["O", 0.8241, 0.6709, 0.9582], ["O", 0.5134, 0.2041, 0.9136], ["O", 0.0283, 0.3521, 0.7506], ["O", 0.9078, 0.4009, 0.802], ["Ti", 0.3244, 0.0076, 0.9398], ["Ti", 0.6448, 0.8058, 0.7438], ["Al", 0.6666, 0.5662, 0.8651], ["N", 0.5042, 0.9963, 0.9521], ["Ti", 0.0347, 0.867, 0.6736], ["O", 0.8229, 0.1973, 0.9615], ["Ti", 0.9871, 0.9861, 0.7681], ["O", 0.3508, 0.1695, 0.9587], ["Al", 0.5564, 0.8647, 0.9343], ["O", 0.8604, 0.1833, 0.6506], ["O", 0.1801, 0.7374, 0.7442], ["O", 0.5189, 0.8827, 0.8257], ["O", 0.7983, 0.9719, 0.8547], ["O", 0.448, 0.0368, 0.7204], ["O", 0.074, 0.9247, 0.8482], ["Ti", 0.4723, 0.0039, 0.8076], ["O", 0.74, 0.4134, 0.8579], ["O", 0.5468, 0.2143, 0.6851], ["Ti", 0.839, 0.5146, 0.9416], ["N", 0.6649, 0.8592, 0.654], ["N", 0.6121, 0.3374, 0.7414], ["O", 0.4364, 0.4675, 0.957], ["O", 0.2102, 0.3471, 0.6519], ["Al", 0.1701, 0.6618, 0.6704], ["O", 0.1079, 0.5265, 0.7002], ["Ti", 0.5792, 0.7548, 0.8242], ["N", 0.7592, 0.7841, 0.807], ["Ti", 0.0597, 0.4752, 0.8235], ["O", 0.1962, 0.8672, 0.9605], ["N", 0.6696, 0.3542, 0.9566], ["O", 0.0255, 0.0258, 0.6522], ["Ti", 0.1321, 0.3373, 0.8839], ["N", 0.1962, 0.0155, 0.6908], ["O", 0.8872, 0.5827, 0.9048], ["Al", 0.0055, 0.7387, 0.8439], ["O", 0.9255, 0.7922, 0.754], ["O", 0.7217, 0.4782, 0.7953], ["O", 0.671, 0.5295, 0.6951], ["O", 0.838, 0.8752, 0.9087], ["O", 0.9881, 0.733, 0.8047], ["O", 0.1492, 0.3928, 0.8069], ["Ti", 0.3786, 0.0314, 0.681], ["N", 0.3629, 0.185, 0.6505], ["Ti", 0.7837, 0.3779, 0.7704], ["Ti", 0.3519, 0.6833, 0.7871], ["O", 0.9678, 0.9728, 0.9613], ["O", 0.0239, 0.5021, 0.6506], ["O", 0.7298, 0.0448, 0.7033], ["O", 0.0311, 0.602, 0.8541], ["Ti", 0.2025, 0.0733, 0.8168], ["O", 0.238, 0.9911, 0.9051], ["O", 0.5568, 0.7865, 0.7759], ["O", 0.5932, 0.6926, 0.8617], ["O", 0.989, 0.2013, 0.6977], ["Ti", 0.5298, 0.4513, 0.7319], ["N", 0.8215, 0.977, 0.751], ["O", 0.5643, 0.5047, 0.8993], ["O", 0.6659, 0.8268, 0.9581], ["O", 0.0785, 0.1649, 0.7525], ["N", 0.2916, 0.9596, 0.8174], ["O", 0.5127, 0.6495, 0.6892], ["Ti", 0.828, 0.0255, 0.6764], ["O", 0.7529, 0.2039, 0.7512], ["O", 0.3187, 0.6593, 0.9636], ["N", 0.668, 0.6317, 0.7465], ["O", 0.4992, 0.8176, 0.7215], ["O", 0.9787, 0.4974, 0.9601], ["O", 0.1621, 0.9845, 0.775], ["Al", 0.4611, 0.587, 0.8867], ["Ti", 0.5579, 0.3751, 0.6686], ["Ti", 0.9569, 0.3436, 0.6783], ["O", 0.1339, 0.7956, 0.6502], ["Ti", 0.6982, 0.7141, 0.672], ["O", 0.0623, 0.139, 0.8738], ["Ti", 0.8386, 0.0231, 0.8944], ["Al", 0.3636, 0.8576, 0.7328]]}, "structure_after_r2scan": {"lattice_angstrom": [[9.567, 5.524, 0.0], [-9.567, 5.524, 0.0], [0.0, 0.0, 45.957]], "sites_fractional": [["Ga", 0.0038, 0.5003, 0.611], ["Ga", 0.1671, 0.8284, 0.6102], ["Ga", 0.0061, 0.0033, 0.611], ["Ga", 0.1727, 0.3352, 0.6117], ["Ga", 0.3374, 0.6652, 0.6132], ["Ga", 0.3394, 0.1684, 0.6092], ["Ga", 0.5046, 0.5008, 0.6067], ["Ga", 0.6664, 0.8345, 0.6109], ["Ga", 0.4965, 0.996, 0.6127], ["Ga", 0.6717, 0.3373, 0.6073], ["Ga", 0.8358, 0.6705, 0.6101], ["Ga", 0.8374, 0.1684, 0.6104], ["N", 0.1712, 0.6653, 0.597], ["N", 0.3327, 0.9971, 0.5969], ["N", 0.1708, 0.1691, 0.5966], ["N", 0.3355, 0.5008, 0.5962], ["N", 0.4996, 0.8331, 0.5971], ["N", 0.5034, 0.3337, 0.5942], ["N", 0.6704, 0.6708, 0.5956], ["N", 0.8372, 0.0008, 0.5974], ["N", 0.6666, 0.164, 0.5978], ["N", 0.8416, 0.5064, 0.5961], ["N", 0.0048, 0.8365, 0.5966], ["N", 0.0047, 0.334, 0.5971], ["Ga", 0.1678, 0.6665, 0.5545], ["Ga", 0.3334, 0.9992, 0.5543], ["Ga", 0.167, 0.1674, 0.5542], ["Ga", 0.3327, 0.5004, 0.5541], ["Ga", 0.4993, 0.8329, 0.5547], ["Ga", 0.4999, 0.3331, 0.5527], ["Ga", 0.6677, 0.668, 0.5536], ["Ga", 0.8339, 0.9998, 0.5545], ["Ga", 0.666, 0.165, 0.5545], ["Ga", 0.8355, 0.502, 0.5538], ["Ga", 0.001, 0.8342, 0.5542], ["Ga", 0.0012, 0.3337, 0.5544], ["N", 0.0, 0.5, 0.5401], ["N", 0.1667, 0.8333, 0.5401], ["N", 0.0, 0.0, 0.5401], ["N", 0.1667, 0.3333, 0.5401], ["N", 0.3333, 0.6667, 0.5401], ["N", 0.3333, 0.1667, 0.5401], ["N", 0.5, 0.5, 0.5401], ["N", 0.6667, 0.8333, 0.5401], ["N", 0.5, 0.0, 0.5401], ["N", 0.6667, 0.3333, 0.5401], ["N", 0.8333, 0.6667, 0.5401], ["N", 0.8333, 0.1667, 0.5401], ["Ga", 0.0, 0.5, 0.4975], ["Ga", 0.1667, 0.8333, 0.4975], ["Ga", 0.0, 0.0, 0.4975], ["Ga", 0.1667, 0.3333, 0.4975], ["Ga", 0.3333, 0.6667, 0.4975], ["Ga", 0.3333, 0.1667, 0.4975], ["Ga", 0.5, 0.5, 0.4975], ["Ga", 0.6667, 0.8333, 0.4975], ["Ga", 0.5, 0.0, 0.4975], ["Ga", 0.6667, 0.3333, 0.4975], ["Ga", 0.8333, 0.6667, 0.4975], ["Ga", 0.8333, 0.1667, 0.4975], ["N", 0.1667, 0.6667, 0.4836], ["N", 0.3333, 1.0, 0.4836], ["N", 0.1667, 0.1667, 0.4836], ["N", 0.3333, 0.5, 0.4836], ["N", 0.5, 0.8333, 0.4836], ["N", 0.5, 0.3333, 0.4836], ["N", 0.6667, 0.6667, 0.4836], ["N", 0.8333, 1.0, 0.4836], ["N", 0.6667, 0.1667, 0.4836], ["N", 0.8333, 0.5, 0.4836], ["N", 0.0, 0.8333, 0.4836], ["N", 1.0, 0.3333, 0.4836], ["Ga", 0.1667, 0.6667, 0.441], ["Ga", 0.3333, 1.0, 0.441], ["Ga", 0.1667, 0.1667, 0.441], ["Ga", 0.3333, 0.5, 0.441], ["Ga", 0.5, 0.8333, 0.441], ["Ga", 0.5, 0.3333, 0.441], ["Ga", 0.6667, 0.6667, 0.441], ["Ga", 0.8333, 1.0, 0.441], ["Ga", 0.6667, 0.1667, 0.441], ["Ga", 0.8333, 0.5, 0.441], ["Ga", 0.0, 0.8333, 0.441], ["Ga", 1.0, 0.3333, 0.441], ["N", 0.0, 0.5, 0.427], ["N", 0.1667, 0.8333, 0.427], ["N", 0.0, 0.0, 0.427], ["N", 0.1667, 0.3333, 0.427], ["N", 0.3333, 0.6667, 0.427], ["N", 0.3333, 0.1667, 0.427], ["N", 0.5, 0.5, 0.427], ["N", 0.6667, 0.8333, 0.427], ["N", 0.5, 0.0, 0.427], ["N", 0.6667, 0.3333, 0.427], ["N", 0.8333, 0.6667, 0.427], ["N", 0.8333, 0.1667, 0.427], ["Ga", 0.0, 0.5, 0.3845], ["Ga", 0.1667, 0.8333, 0.3845], ["Ga", 0.0, 0.0, 0.3845], ["Ga", 0.1667, 0.3333, 0.3845], ["Ga", 0.3333, 0.6667, 0.3845], ["Ga", 0.3333, 0.1667, 0.3845], ["Ga", 0.5, 0.5, 0.3845], ["Ga", 0.6667, 0.8333, 0.3845], ["Ga", 0.5, 0.0, 0.3845], ["Ga", 0.6667, 0.3333, 0.3845], ["Ga", 0.8333, 0.6667, 0.3845], ["Ga", 0.8333, 0.1667, 0.3845], ["N", 0.1667, 0.6667, 0.3705], ["N", 0.3333, 1.0, 0.3705], ["N", 0.1667, 0.1667, 0.3705], ["N", 0.3333, 0.5, 0.3705], ["N", 0.5, 0.8333, 0.3705], ["N", 0.5, 0.3333, 0.3705], ["N", 0.6667, 0.6667, 0.3705], ["N", 0.8333, 1.0, 0.3705], ["N", 0.6667, 0.1667, 0.3705], ["N", 0.8333, 0.5, 0.3705], ["N", 0.0, 0.8333, 0.3705], ["N", 1.0, 0.3333, 0.3705], ["H", 0.3333, 1.0, 0.3483], ["H", 0.1667, 0.1667, 0.3483], ["H", 0.3333, 0.5, 0.3483], ["H", 0.5, 0.8333, 0.3483], ["H", 0.6667, 0.6667, 0.3483], ["H", 0.6667, 0.1667, 0.3483], ["H", 0.8333, 0.5, 0.3483], ["H", 0.0, 0.8333, 0.3483], ["H", 1.0, 0.3333, 0.3483], ["Ga", 0.9973, 0.4993, 0.0015], ["Ga", 0.1666, 0.835, 0.0002], ["Ga", 0.9966, 0.9975, 0.9997], ["Ga", 0.1617, 0.3322, 0.0026], ["Ga", 0.3296, 0.6661, 0.0034], ["Ga", 0.3326, 0.1652, 0.9997], ["Ga", 0.491, 0.4946, 0.9978], ["Ga", 0.6642, 0.8328, 0.9996], ["Ga", 0.4977, 0.9968, 0.9961], ["Ga", 0.663, 0.3328, 0.9986], ["Ga", 0.8315, 0.6667, 0.0005], ["Ga", 0.8274, 0.166, 0.0018], ["N", 0.1624, 0.6664, 0.0146], ["N", 0.3355, 0.0006, 0.0139], ["N", 0.165, 0.1651, 0.0133], ["N", 0.3314, 0.4984, 0.015], ["N", 0.4994, 0.8344, 0.0136], ["N", 0.4976, 0.3343, 0.0132], ["N", 0.6606, 0.6626, 0.0125], ["N", 0.829, 0.9994, 0.0142], ["N", 0.6589, 0.1646, 0.0135], ["N", 0.8296, 0.4995, 0.0139], ["N", 0.9985, 0.8308, 0.0144], ["N", 0.995, 0.3326, 0.0155], ["Ga", 0.1656, 0.667, 0.0569], ["Ga", 0.3347, 0.0003, 0.056], ["Ga", 0.1667, 0.1658, 0.0562], ["Ga", 0.3341, 0.4997, 0.057], ["Ga", 0.5011, 0.8354, 0.0562], ["Ga", 0.4999, 0.3338, 0.0558], ["Ga", 0.6653, 0.6657, 0.0558], ["Ga", 0.8329, 0.9999, 0.0564], ["Ga", 0.6644, 0.166, 0.0559], ["Ga", 0.8323, 0.4997, 0.0564], ["Ga", 0.0001, 0.8329, 0.0565], ["Ga", 0.9991, 0.3333, 0.0573], ["N", 0.0, 0.5, 0.0704], ["N", 0.1667, 0.8333, 0.0704], ["N", 0.0, 0.0, 0.0704], ["N", 0.1667, 0.3333, 0.0704], ["N", 0.3333, 0.6667, 0.0704], ["N", 0.3333, 0.1667, 0.0704], ["N", 0.5, 0.5, 0.0704], ["N", 0.6667, 0.8333, 0.0704], ["N", 0.5, 0.0, 0.0704], ["N", 0.6667, 0.3333, 0.0704], ["N", 0.8333, 0.6667, 0.0704], ["N", 0.8333, 0.1667, 0.0704], ["Ga", 0.0, 0.5, 0.113], ["Ga", 0.1667, 0.8333, 0.113], ["Ga", 0.0, 0.0, 0.113], ["Ga", 0.1667, 0.3333, 0.113], ["Ga", 0.3333, 0.6667, 0.113], ["Ga", 0.3333, 0.1667, 0.113], ["Ga", 0.5, 0.5, 0.113], ["Ga", 0.6667, 0.8333, 0.113], ["Ga", 0.5, 0.0, 0.113], ["Ga", 0.6667, 0.3333, 0.113], ["Ga", 0.8333, 0.6667, 0.113], ["Ga", 0.8333, 0.1667, 0.113], ["N", 0.1667, 0.6667, 0.127], ["N", 0.3333, 1.0, 0.127], ["N", 0.1667, 0.1667, 0.127], ["N", 0.3333, 0.5, 0.127], ["N", 0.5, 0.8333, 0.127], ["N", 0.5, 0.3333, 0.127], ["N", 0.6667, 0.6667, 0.127], ["N", 0.8333, 1.0, 0.127], ["N", 0.6667, 0.1667, 0.127], ["N", 0.8333, 0.5, 0.127], ["N", 0.0, 0.8333, 0.127], ["N", 1.0, 0.3333, 0.127], ["Ga", 0.1667, 0.6667, 0.1695], ["Ga", 0.3333, 1.0, 0.1695], ["Ga", 0.1667, 0.1667, 0.1695], ["Ga", 0.3333, 0.5, 0.1695], ["Ga", 0.5, 0.8333, 0.1695], ["Ga", 0.5, 0.3333, 0.1695], ["Ga", 0.6667, 0.6667, 0.1695], ["Ga", 0.8333, 1.0, 0.1695], ["Ga", 0.6667, 0.1667, 0.1695], ["Ga", 0.8333, 0.5, 0.1695], ["Ga", 0.0, 0.8333, 0.1695], ["Ga", 1.0, 0.3333, 0.1695], ["N", 0.0, 0.5, 0.1835], ["N", 0.1667, 0.8333, 0.1835], ["N", 0.0, 0.0, 0.1835], ["N", 0.1667, 0.3333, 0.1835], ["N", 0.3333, 0.6667, 0.1835], ["N", 0.3333, 0.1667, 0.1835], ["N", 0.5, 0.5, 0.1835], ["N", 0.6667, 0.8333, 0.1835], ["N", 0.5, 0.0, 0.1835], ["N", 0.6667, 0.3333, 0.1835], ["N", 0.8333, 0.6667, 0.1835], ["N", 0.8333, 0.1667, 0.1835], ["Ga", 0.0, 0.5, 0.2261], ["Ga", 0.1667, 0.8333, 0.2261], ["Ga", 0.0, 0.0, 0.2261], ["Ga", 0.1667, 0.3333, 0.2261], ["Ga", 0.3333, 0.6667, 0.2261], ["Ga", 0.3333, 0.1667, 0.2261], ["Ga", 0.5, 0.5, 0.2261], ["Ga", 0.6667, 0.8333, 0.2261], ["Ga", 0.5, 0.0, 0.2261], ["Ga", 0.6667, 0.3333, 0.2261], ["Ga", 0.8333, 0.6667, 0.2261], ["Ga", 0.8333, 0.1667, 0.2261], ["N", 0.1667, 0.6667, 0.24], ["N", 0.3333, 1.0, 0.24], ["N", 0.1667, 0.1667, 0.24], ["N", 0.3333, 0.5, 0.24], ["N", 0.5, 0.8333, 0.24], ["N", 0.5, 0.3333, 0.24], ["N", 0.6667, 0.6667, 0.24], ["N", 0.8333, 1.0, 0.24], ["N", 0.6667, 0.1667, 0.24], ["N", 0.8333, 0.5, 0.24], ["N", 0.0, 0.8333, 0.24], ["N", 1.0, 0.3333, 0.24], ["H", 0.3333, 1.0, 0.2622], ["H", 0.1667, 0.1667, 0.2622], ["H", 0.3333, 0.5, 0.2622], ["H", 0.5, 0.8333, 0.2622], ["H", 0.6667, 0.6667, 0.2622], ["H", 0.6667, 0.1667, 0.2622], ["H", 0.8333, 0.5, 0.2622], ["H", 0.0, 0.8333, 0.2622], ["H", 1.0, 0.3333, 0.2622], ["N", 0.303, 0.447, 0.8678], ["O", 0.838, 0.7184, 0.6489], ["Al", 0.3671, 0.4961, 0.6681], ["O", 0.6772, 0.9957, 0.9105], ["Ti", 0.8869, 0.8853, 0.8393], ["Ti", 0.6504, 0.1887, 0.9351], ["O", 0.3001, 0.1741, 0.8503], ["O", 0.9655, 0.1898, 0.9155], ["O", 0.5842, 0.1802, 0.8117], ["O", 0.8019, 0.317, 0.697], ["Ti", 0.9089, 0.1576, 0.7412], ["Ti", 0.362, 0.3929, 0.8314], ["N", 0.3873, 0.8747, 0.7766], ["Ti", 0.3049, 0.5188, 0.9423], ["Ti", 0.6234, 0.1952, 0.7227], ["O", 0.8303, 0.3296, 0.9154], ["Ti", 0.8956, 0.4472, 0.8796], ["Ti", 0.9812, 0.3168, 0.941], ["N", 0.906, 0.5197, 0.7482], ["Ti", 0.4498, 0.3253, 0.9271], ["O", 0.2639, 0.5465, 0.759], ["Ti", 0.4844, 0.8012, 0.681], ["Ti", 0.8355, 0.6242, 0.7277], ["N", 0.2863, 0.267, 0.9091], ["Ti", 0.1909, 0.8241, 0.7875], ["Ti", 0.0953, 0.5385, 0.7407], ["O", 0.8396, 0.694, 0.8568], ["N", 0.3298, 0.6437, 0.6549], ["O", 0.2707, 0.2467, 0.8008], ["Ti", 0.2054, 0.1027, 0.8844], ["Ti", 0.23, 0.1826, 0.6718], ["O", 0.1523, 0.4571, 0.9155], ["O", 0.9974, 0.3572, 0.863], ["O", 0.4572, 0.9643, 0.6523], ["O", 0.5138, 0.5058, 0.647], ["O", 0.3658, 0.3839, 0.7523], ["O", 0.1788, 0.6436, 0.805], ["Ti", 0.8111, 0.6588, 0.7889], ["Al", 0.8302, 0.8264, 0.9459], ["O", 0.1454, 0.3593, 0.9635], ["O", 0.6806, 0.3784, 0.6456], ["O", 0.0039, 0.0211, 0.8102], ["Al", 0.6317, 0.344, 0.8263], ["O", 0.9647, 0.7226, 0.7002], ["Ti", 0.2022, 0.3389, 0.7719], ["O", 0.4531, 0.6785, 0.9164], ["O", 0.311, 0.807, 0.6942], ["O", 0.3736, 0.3577, 0.6923], ["N", 0.5368, 0.4297, 0.8381], ["O", 0.806, 0.853, 0.6958], ["N", 0.4156, 0.581, 0.8138], ["O", 0.8247, 0.6646, 0.9586], ["O", 0.5109, 0.1912, 0.9146], ["O", 0.0338, 0.3485, 0.7534], ["O", 0.904, 0.3839, 0.8039], ["Ti", 0.3271, 0.0007, 0.9399], ["Ti", 0.6433, 0.7928, 0.7468], ["Al", 0.6682, 0.5504, 0.8656], ["N", 0.5071, 0.9909, 0.953], ["Ti", 0.0408, 0.8624, 0.673], ["O", 0.8249, 0.1942, 0.9622], ["Ti", 0.9781, 0.9656, 0.771], ["O", 0.3532, 0.1609, 0.9596], ["Al", 0.5588, 0.8583, 0.9344], ["O", 0.8571, 0.1775, 0.6508], ["O", 0.1814, 0.7306, 0.7456], ["O", 0.5087, 0.8624, 0.829], ["O", 0.7945, 0.9599, 0.8558], ["O", 0.443, 0.027, 0.7231], ["O", 0.0743, 0.9156, 0.8513], ["Ti", 0.4669, 0.9862, 0.8105], ["O", 0.7395, 0.4066, 0.8594], ["O", 0.5307, 0.2106, 0.6891], ["Ti", 0.8389, 0.5081, 0.9417], ["N", 0.6572, 0.8431, 0.6524], ["N", 0.6141, 0.3304, 0.7439], ["O", 0.4347, 0.4591, 0.9573], ["O", 0.2059, 0.3397, 0.6522], ["Al", 0.1744, 0.6508, 0.6708], ["O", 0.1038, 0.5164, 0.701], ["Ti", 0.5782, 0.7427, 0.825], ["N", 0.7632, 0.7726, 0.8085], ["Ti", 0.0579, 0.463, 0.825], ["O", 0.1999, 0.8616, 0.9611], ["N", 0.6704, 0.3464, 0.957], ["O", 0.0364, 0.019, 0.6518], ["Ti", 0.1357, 0.328, 0.8851], ["N", 0.1993, 0.0106, 0.6912], ["O", 0.8944, 0.577, 0.9053], ["Al", 0.0088, 0.7306, 0.8461], ["O", 0.9189, 0.7762, 0.7564], ["O", 0.7232, 0.4627, 0.7964], ["O", 0.6652, 0.5208, 0.6963], ["O", 0.8411, 0.8701, 0.9091], ["O", 0.9892, 0.7235, 0.8071], ["O", 0.1494, 0.382, 0.8084], ["Ti", 0.378, 0.0234, 0.6823], ["N", 0.3665, 0.185, 0.65], ["Ti", 0.789, 0.3679, 0.7711], ["Ti", 0.3493, 0.6696, 0.789], ["O", 0.9687, 0.9659, 0.9619], ["O", 0.0209, 0.4958, 0.6513], ["O", 0.6534, 0.0049, 0.6936], ["O", 0.0347, 0.5931, 0.8554], ["Ti", 0.2, 0.062, 0.818], ["O", 0.2376, 0.979, 0.9055], ["O", 0.5581, 0.7756, 0.7796], ["O", 0.5963, 0.6781, 0.862], ["O", 0.9446, 0.1757, 0.7014], ["Ti", 0.5273, 0.4388, 0.733], ["N", 0.8169, 0.9662, 0.7527], ["O", 0.564, 0.4913, 0.9001], ["O", 0.6683, 0.8222, 0.9585], ["O", 0.0734, 0.1519, 0.7564], ["N", 0.2848, 0.943, 0.8198], ["O", 0.5077, 0.644, 0.6902], ["Ti", 0.7922, 0.0083, 0.6763], ["O", 0.7559, 0.1953, 0.7504], ["O", 0.3244, 0.6567, 0.9636], ["N", 0.6643, 0.6172, 0.7483], ["O", 0.4977, 0.8037, 0.7257], ["O", 0.9783, 0.4938, 0.9606], ["O", 0.1569, 0.9715, 0.777], ["Al", 0.4661, 0.5782, 0.8874], ["Ti", 0.5512, 0.3667, 0.6688], ["Ti", 0.9428, 0.3353, 0.6788], ["O", 0.1356, 0.7871, 0.6514], ["Ti", 0.6948, 0.7061, 0.6728], ["O", 0.0548, 0.1276, 0.8748], ["Ti", 0.8413, 0.0179, 0.8948], ["Al", 0.3651, 0.8491, 0.735]]}, "definitions": "The barrier for holes is the channel's valence edge less the insulator's, and that for electrons is the insulator's conduction edge less the channel's. By our own rule, the glass's valence edge passes over one filled level for every 20 anions, which in oxides usually puts it 0.2 to 0.7 eV under the highest, and with nitrogen can put it further. Its conduction edge passes over up to as many empty levels that are spread over fewer than ten atoms.", "run_times": ["r²SCAN and HSE06 on the channel's crystal (4 atoms): 11 s on 16 vCPUs (Intel Xeon).", "melt, quench and vibrations of the glass with PET-MAD, 6 runs (109 atoms): 1,982 to 2,164 s each on 4 vCPUs (AMD EPYC).", "r²SCAN relaxation of the glass in the DFT code, 6 runs (109 atoms): 242 to 637 s each on 16 vCPUs (AMD EPYC).", "levels of the glass in the DFT code, once with HSE06 and twice with dielectric-dependent PBE0, 6 runs (109 atoms): 271 to 1,607 s each on 16 vCPUs (AMD EPYC, Intel Xeon).", "melt and quench of the insulator on the channel with PET-MAD, 10 runs (299 atoms): 1,176 to 2,366 s each on 16 vCPUs (AMD EPYC).", "r²SCAN relaxation of the stack in the DFT code, 10 runs (389 atoms): 447 to 1,039 s each on 16 vCPUs (AMD EPYC, Intel Xeon)."]}